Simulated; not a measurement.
{"formula": "Mg2IrSn", "space_group": "P6_3/mmc", "property": "barrier to an atom's migration", "of": {"atom": "Mg", "mechanism": "vacancy", "path": "the easiest that leads in all three directions"}, "method": {"name": "r²SCAN in a supercell, on paths from nudged elastic bands in the learned potential PET-MAD", "program": "The DFT code, with UPET 0.3.1 and ASE 3.30 for the paths", "known_error": "For vacancies in eight pure metals in our tests, plain r²SCAN missed measured barriers by 0.12 eV on average."}, "notes": ["The barrier is the least energy, above the lowest form of one isolated vacancy, at which the hops that were found join into one network in three directions. The energy to make the vacancy, its binding to other defects, and zero-point motion are left out.", "The supercell has 72 atoms and repeats every 11.7 Å, with the crystal's lattice held. The vacancy is neutral, since the crystal is a metal.", "The potential's own figures and the size corrections come from structures that the learned potential PET-MAD relaxed and DFT didn't. The potential was trained on r²SCAN.", "Each energy has its own size correction, for the strain between the defect and its periodic copies, which the potential finds in a cell of 288 atoms.", "The search follows a limited number of forms and hops, and can miss a lower path.", "Fixed settings of the search for hops, unless a run says otherwise: BFGS relaxes the defect's forms to 0.015 eV/Å or for 150 steps, whichever comes first. Each hop is first relaxed halfway along, in up to 5 of the roomiest ways past the atoms in between. Only hops that may bear on a barrier, and a few more, get a band, by one of those ways. Another way gets one only if its middle lies below that band's top, so a lower way can be missed. A band starts with 5 to 9 images between its ends, and has springs of 1 eV/Å² and the improved tangent. FIRE moves it to 0.3 eV/Å or for 25 steps, and then, with its top image climbing and looser limits for the others, to 0.04 eV/Å or for 80 steps. A band that passes a resting place is split there. A top image that hasn't settled is then moved on its own, by BFGS. A hop is given up if its ends relax to other places, if over 0.12 eV/Å is left on its top image, or if an atom jumps over 2.2 Å between images. In a larger cell BFGS relaxes each form and saddle to 0.01 eV/Å or for 110 steps, with a saddle kept from moving along its unstable mode, or along its band if none is found. It counts as lost there if its fastest atom's distance to one of its 4 nearest neighbours changes by over 0.3 Å. Any band still running 120 minutes into the search is stopped, and so is any relaxation at 180 minutes.", "Fixed settings of the denser bands in PET-MAD: up to 12 hops that still have no saddle, and may decide the easiest path or the barrier that was asked for, get such bands from two starts, and keep the lower. Those have 7 to 35 images between their ends, whatever number the run has set, and springs of 5 eV/Å². FIRE moves them whole for up to 250 steps, and only then do their top images climb, by BFGS. They are given up 220 minutes into the search, and in this potential the search's other two limits on time are 180 minutes longer than usual.", "Fixed settings of DFT's correction of a hop: it takes up to 10 quasi-Newton steps, which start from the potential's force constants and move no atom over 0.2 Å. They end once the next is predicted to change the energy by under 0.02 eV, or 0.06 after the last that is allowed, and that change is added. A saddle whose first forces reach 0.15 eV/Å (rms) is also tested by a step off it, if any step is left.", "The values leave out spin–orbit coupling."], "caution": "Some of these results are doubtful; see the notes after them.", "structure": {"cell": {"a": 4.533, "c": 8.618}, "sites": [["Mg", "4f", "1/3", "2/3", 0.576], ["Ir", "2c", "1/3", "2/3", 0.25], ["Sn", "2b", 0, 0, 0.25]], "relaxed_in": "r²SCAN", "starting_structure": "a calculated one from the Open Quantum Materials Database"}, "values": {"barrier_in_all_three_directions_eV": 0.48, "hops_calculated_in_DFT": [{"between": "two Mg sites", "length_Å": 3.0, "direction": "along c", "saddle_above_the_lowest_form_eV": 0.48}], "neighbours_of_the_moving_atom": {"at_the_limiting_saddle": "3 Ir at 2.68 Å and 3 Sn at 2.69 Å", "nearest_other_atom_there": "Mg at 3.45 Å", "nearest_Ir_there_had_they_not_moved": "2.62 Å", "nearest_Ir_when_it_is_on_its_lattice_site": "4 at 2.81 to 3.02 Å"}, "size_correction_in_the_barrier_eV": 0.01, "by_the_learned_potential_alone": {"barrier_in_all_three_directions_eV": 0.56, "energies_along_the_limiting_hop_without_size_correction_eV": [0.0, 0.19, 0.44, 0.55, 0.41, 0.17, 0.0], "limiting_hop_bows_by_Å": 0.0}}, "ground_state": {"method": "r²SCAN", "program": "dft", "energy_above_hull_meV_per_atom": 0, "magnetic_order": "none"}, "notes_on_the_results": {"notes": ["The path also needs 1 other kind of hop, with a lower saddle, which this calculation left to the potential. Only hops between Mg's own sites were tried, though in an alloy a path through another element's may be lower.", "On the potential's vacancy and saddle, r²SCAN found forces of 0.05 eV/Å (rms). Relaxing them in r²SCAN moved atoms by up to 0.17 Å. That took 1 step for the vacancy and 1 step for the saddle.", "Of 2 candidate hops, the potential has a finished band for each. With no correction for the cell's size, it has the limiting hop's top at 0.55 eV. The lowest hop that this calculation left to the potential is one of 2.93 Å along ⟨2 −2 1⟩, with its top at 0.07 eV.", "The easiest path, which crosses the crystal in the ab plane, takes 0.03 eV, by a calculation that rests partly on structures which only the potential relaxed.", "In the supercell the potential has 0.07 eV for the saddle that limits its own easiest path, and on the same structures, with no atom moved, a second potential, PET-OMat, has 0.03 eV."]}, "run_times": {"this_property": ["The learned potential PET-MAD, relaxations and nudged elastic bands for a vacancy's hops, then single points of the smaller cell in PET-OMat (71 atoms, at least 2 paths, minima and saddles relaxed again with 287 atoms): 2.6 min on 16 vCPUs (AMD EPYC).", "The learned potential PET-MAD, finite-difference Hessian to precondition DFT's steps, 2 runs (71 atoms): 48 to 49 s each on 4 vCPUs (AMD EPYC).", "r²SCAN single point, 4 runs (71 atoms, 50 k-points): 77 s to 2.5 min each on 16 vCPUs (Intel Xeon), summing to 7.4 min.", "Together these used 2.8 vCPU-hours."]}}